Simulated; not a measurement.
{"formula": "BaRhP", "space_group": "P2_13", "property": "Bader charges", "method": {"name": "r²SCAN, with Bader's analysis of the density", "program": "our DFT code", "known_error": "In our tests on over 100 crystals, our DFT code's and VASP's mean charges of an element differed by 0.01 e in the median, and by about 0.3 e at most, in perchlorates, where our DFT code's match a calculation with all the electrons."}, "notes": ["A Bader charge is not an oxidation state: in a salt it's usually smaller, and in an alloy it also counts how the atoms share the space.", "Our own script averages the atoms' charges, and gives any maximum of the density on a bond between two like atoms of a non-metal or metalloid to those atoms.", "Electrons between the atoms, as in an electride, count as an atom's unless the density has a maximum there."], "values": {"mean_charges_e": {"Ba": 1.25, "Rh": -0.57, "P": -0.68}, "mean_basin_volumes_Å3": {"Ba": 25.4, "Rh": 21.9, "P": 21.4}}, "structure": {"cell": {"a": 6.5}, "sites": [["Ba", "4a", 0.1187, 0.1187, 0.1187], ["Rh", "4a", 0.8475, 0.8475, 0.8475], ["P", "4a", 0.4044, 0.4044, 0.4044]], "relaxed_in": "r²SCAN", "starting_structure": "a calculated one, made by putting other elements into a structure from the Materials Project or the Crystallography Open Database and relaxing it with the learned potential PET-OMat"}, "ground_state": {"method": "r²SCAN", "program": "our DFT code", "energy_above_hull_meV_per_atom": 0, "magnetic_order": "none"}, "run_times": {"this_property": ["Our DFT code, r²SCAN single point with Bader charges (12 atoms, 432 k-points): 29 s on 4 vCPUs (AMD EPYC)."]}}